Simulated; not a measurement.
{"formula": "Y3Ga3Al", "space_group": "C2/m", "property": "magnetic ground state among collinear orders", "method": {"name": "r²SCAN", "program": "dft", "known_error": "On metals with no moment on V to Ni or in an f shell in our tests, it told rightly whether a magnet has a net moment or is an antiferromagnet in 4 of 7, gave moments to 7 of 18 that have no magnetic order, and made weak magnets' moments several times too large. Its competing phases and elements may have used any of our builds. Put on one zero, their energies agreed within 0.13 meV per atom in nine of ten, but about one magnetic run in fifty ended in another state."}, "notes": ["The moments are spins alone, and a site's is that within a sphere whose radius is about 0.4 of its atom's shortest bond.", "A label such as Y1 counts that element's sites, in the structure's order.", "The polarisation is averaged over about 0.1 eV.", "r²SCAN can give a metal moments that are too large, or that the real one lacks, and can choose the wrong order."], "caution": "Some of these results are doubtful; see the notes after them.", "structure": {"cell": {"a": 10.888, "b": 4.324, "c": 14.156, "beta": 110.13}, "sites": [["Y", "4i", 0.0211, 0, 0.376], ["Y", "4i", 0.1046, 0, 0.9227], ["Y", "4i", 0.2406, 0, 0.224], ["Ga", "4i", 0.3717, 0, 0.4561], ["Ga", "4i", 0.3914, 0, 0.9254], ["Ga", "4i", 0.4678, 0, 0.7707], ["Al", "4i", 0.2617, 0, 0.6045]], "relaxed_in": "r²SCAN", "starting_structure": "a calculated one from the Alexandria database"}, "values": {"magnetic_order": "ferromagnetic", "kind_of_order_is_decided_in_this_method": false, "net_moment_μB_per_formula_unit": 1.27, "magnetisation_T": 0.094, "site_moments_μB": {"Y1": 0.17, "Y2": 0.11, "Y3": 0.18}, "spin_polarisation_at_fermi_level_percent": 24, "list_of_orders": [{"order": "parallel spins", "energy_meV_per_magnetic_atom": 0}, {"order": "spins opposed in all of the Y3–Y3 pairs at 6.69 Å", "energy_meV_per_magnetic_atom": 2.0}, {"order": "another order (0.2 μB on only half of the Y)", "energy_meV_per_magnetic_atom": 5.1}, {"order": "no moments", "energy_meV_per_magnetic_atom": 26}]}, "ground_state": {"method": "r²SCAN", "program": "dft", "energy_above_hull_meV_per_atom": 7}, "notes_on_the_results": {"notes": ["By their coarse meshes of k-points, the list's energies can be several meV off.", "The magnetic order is undecided, since the lowest states are too close to rank with confidence. One of them has opposed spins and no net moment, and the values are for another.", "This is the lowest state found from 25 collinear starts. The list's distances and energies, per Y, are from rougher runs with fewer k-points, on the structure relaxed from parallel spins. With the full k-points, and relaxed only where that promised a gain, the best other state lies 2.1 meV per Y higher."]}}